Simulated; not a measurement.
{"formula": "CdAs2", "space_group": "I4_122", "property": "point defect", "of": {"defect": "Ge on As's site"}, "method": {"name": "r²SCAN+rVV10 supercell at one k-point, searched from several starting structures in PBEsol, corrected for its size, and set against HSE06's band edges", "program": "VASP 6.6.1, with our DFT code for the band edges and the permittivity, and pydefect 0.10.1 for the correction", "known_error": "Twenty-four acceptors' levels were 0.26 eV from measured ones on average, and mostly too deep; formation energies were 0.5 eV off for Schottky and Frenkel pairs, nearly all in halides, and a like calculation of neutral oxygen vacancies was 0.8 eV off."}, "notes": ["Charges from +1 to −1 were calculated, in a supercell of 48 atoms whose images lie 11.3 Å apart. There, at one mean-value k-point, away from Γ, VASP relaxed seven defect structures with PBEsol, and then, with r²SCAN+rVV10, the best at each charge that the defect held. A relaxation stops, often at its first step in the second functional, once it is predicted to gain under 4 meV more in the first or 8 meV in the second, and that gain is counted. One that runs out of steps may have up to 50 meV left. The size correction (after Kumagai and Oba) uses a static permittivity of 17.2 to 18.6 by axis."], "caution": "Some of these results are doubtful; see the notes after them.", "structure": {"cell": {"a": 7.981, "c": 4.691}, "sites": [["Cd", "4a", 0, 0, 0], ["As", "8f", 0.4396, 0.25, 0.125]], "relaxed_in": "r²SCAN+rVV10", "starting_structure": "a calculated one from the Materials Project"}, "values": {"host_band_gap_eV": 0.93, "stable_charges": [0, -1], "transition_levels": [{"charges": "0/-1", "above_valence_band_eV": 0.08, "below_conduction_band_eV": 0.85, "kind": "probably a shallow acceptor"}], "formation_energy_with_fermi_level_at_valence_band_top_eV": {"0": 1.41, "-1": 1.49}, "formation_energy_with_fermi_level_in_mid_gap_eV": 1.02, "growth_for_these_energies": {"favours_the_defect": "most", "chemical_potentials_from_elements_at_0_K_eV": {"Ge": -0.15, "As": -0.1}, "in_equilibrium_with": ["solid CdAs from the Materials Project", "solid Cd₂GeAs₄ from the Materials Project"]}, "unpaired_electrons": {"0": 1, "-1": 0}}, "ground_state": {"method": "r²SCAN+rVV10", "program": "our DFT code", "energy_above_hull_meV_per_atom": 0, "magnetic_order": "none"}, "notes_on_the_results": {"notes": ["Aligned by the mean electrostatic potential, HSE06's valence-band top lies 0.16 eV below r²SCAN+rVV10's, and its conduction-band bottom 0.16 eV above r²SCAN+rVV10's, whose gap is 0.62 eV with the supercell's settings. Unless it is said below, a deep level stays put while those edges move, so its depth changes by that edge's shift.", "At a charge of 0 the hole has a wide orbital made of the band's own states, so that hole's energy is counted from the valence-band top, and moves with it from r²SCAN to HSE06.", "At a charge of −1, it has 2 As at 2.46 Å and 2 Cd at 2.61 Å, where As had 2 As at 2.44 Å and 2 Cd at 2.70 Å. At a charge of 0, with one unpaired electron, it has 2 As at 2.45 Å and 2 Cd at 2.67 Å, where As had 2 As at 2.44 Å and 2 Cd at 2.70 Å.", "With the Fermi level at the valence-band top, the formation energy is 1.51 eV at a charge of +1. By these runs that charge is never stable, and in a larger cell the defect may not keep it.", "The level (0/−1) is probably shallow, since nearly all of its depth is the correction for the cell's size. Only the nearest neighbours are listed, so longer bonds may be left out.", "The remaining notes are on the crystal's structure and ground state.", "At its size, the gap in r²SCAN+rVV10 is typically 20 to 40% too narrow, by our tests, and can be under half the real one."]}, "run_times": {"this_property": ["Our DFT code, r²SCAN single point, 2 runs (6 atoms): 3 s (81 k-points) and 14 s (256 k-points) on 4 vCPUs (AMD EPYC).", "Our DFT code, r²SCAN single point with band energies, 3 runs (6 atoms): from 12 s (160 k-points, bands at 6 k-points) to 20 s (160 k-points, bands at 84 k-points) on 4 vCPUs (AMD EPYC), summing to 46 s.", "Our DFT code, HSE06 single point with band energies (6 atoms, 6×6×6 k-mesh, bands at 3 k-points): 85 s on 16 vCPUs (AMD EPYC).", "Our DFT code, r²SCAN DFPT Γ-point phonons, permittivity and Born charges with their ground state (6 atoms, 160 k-points, 1,215-point k-mesh for the density and further k-points of its own for the field's response): 59 s on 16 vCPUs (AMD EPYC).", "pydefect, finite-size charge corrections, 6 runs: 2 to 3 s each on 4 vCPUs (Intel Xeon), summing to 14 s.", "Its runs, timed or not, include those on the perfect crystal, and any on an element, but not those behind its hull of competing phases."]}}